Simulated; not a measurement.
{"formula": "S2I2O11", "space_group": "Pna2_1", "property": "band gap", "method": {"name": "HSE06, without phonons or spin–orbit coupling, but for the values that name the coupling", "program": "dft", "known_error": "In our tests on crystals other than halides to which it gave 4 to 6 eV, HSE06 missed 14 measured band gaps by 0.4 eV on average, nearly always too narrow, and 28 edges of absorption by as much, either way."}, "notes": ["The change that spin–orbit coupling makes to the gap is from HSE06 made self-consistent with it.", "HSE06's band edges weren't searched for again with the coupling, so its gap with that may really be narrower.", "Coordinates of k are in the reciprocal axes of the conventional cell.", "The remaining notes are on the crystal's structure and ground state.", "A real form can lie above another if it is made at high pressure or temperature. DFT can also misrank two forms, as r²SCAN puts rutile above anatase, and hcp Co above bcc."], "caution": "The crystal's structure or ground state is in some doubt; see the notes after the results.", "values": {"band_gap_eV": 4.36, "gap_type": "indirect, but nearly direct", "valence_top_at": "zone-boundary point k = (0.5, 0.5, 0)", "conduction_bottom_at": "zone-boundary point k = (0, 0.5, 0.5)", "least_direct_gap_eV": 4.39, "least_direct_gap_at": "zone-boundary point k = (0, 0.5, 0.5)", "band_gap_with_spin_orbit_eV": 4.26, "least_direct_gap_with_spin_orbit_eV": 4.29}, "structure": {"cell": {"a": 18.179, "b": 4.514, "c": 10.441}, "sites": [["S", "4a", 0.0981, 0.0293, 0], ["S", "4a", 0.153, 0.0141, 0.2526], ["I", "4a", 0.0474, 0.7747, 0.6901], ["I", "4a", 0.1985, 0.6884, 0.5638], ["O", "4a", 0.0458, 0.1637, 0.6893], ["O", "4a", 0.0497, 0.2613, 0.0537], ["O", "4a", 0.0584, 0.8084, 0.9271], ["O", "4a", 0.0901, 0.1512, 0.3102], ["O", "4a", 0.0915, 0.7134, 0.5231], ["O", "4a", 0.1241, 0.8353, 0.1245], ["O", "4a", 0.154, 0.7239, 0.7314], ["O", "4a", 0.1624, 0.1553, 0.9424], ["O", "4a", 0.1889, 0.7802, 0.3227], ["O", "4a", 0.2047, 0.2366, 0.2009], ["O", "4a", 0.2059, 0.302, 0.5493]], "relaxed_in": "r²SCAN+rVV10", "starting_structure": "a calculated one from the Materials Project"}, "ground_state": {"method": "r²SCAN+rVV10", "program": "dft", "energy_above_hull_meV_per_atom": 8, "band_gap_eV": 3.41, "band_gap_with_spin_orbit_eV": 3.31, "magnetic_order": "none"}, "notes_on_the_results": {"notes": ["The remaining notes are on the crystal's structure and ground state.", "The crystal lies 8 meV per atom above another structure of this formula, one from the Materials Project in space group P2_1/c, whose strongest bonds, judged by their lengths, form chains.", "The ground state's band edges weren't searched for again with spin–orbit coupling, so its gap with that may be too wide."]}, "run_times": {"this_property": ["HSE06 single point with band energies, 2 runs (60 atoms): 40 s (6 k-points, bands at 2 k-points) and 73 s (8 k-points, bands at 5 k-points) on 32 vCPUs (AMD EPYC).", "HSE06+SOC single point with band energies (60 atoms, 6 k-points, bands at 2 k-points): 6.8 min on 32 vCPUs (AMD EPYC).", "Together these used 4.6 vCPU-hours."]}}